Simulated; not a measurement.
{"material": "amorphous SiO₂/largely crystalline HfO₂ with an oxide layer of 75% Te and 25% Zr", "family": "dipole layers between amorphous silica and largely crystalline hafnia", "design": {"dopant": "Te", "codopant": "Zr", "share": 25}, "added_cations_1e14_per_cm2": {"Te": 5.44, "Zr": 1.81}, "method": "Learned potentials made this structure. NEP89 quenched the two films, and PET-MAD relaxed them, and then, with every mass set to 25 u, melted the middle of the stack at 5000 K, held it at 3200 K for 4.5 ps, cooled it to 1400 K in 9 ps and then to 100 K, and relaxed it. r²SCAN at 500 eV (PAW, Γ point, dipole correction) then relaxed it for up to 12 steps, towards 0.12 eV/Å. Atoms tagged 0 stayed where the potentials put them, and those tagged 2 moved as one body. The undoped stacks' and crystalline oxides' values were calculated beforehand in the DFT code, with the same PAW files. A threshold shift is the vacuum step of a blank, which is the same stack with a layer of HfO₂, less this stack's.", "check_against_measurements": "This method missed its check: for six elements, differences between mean shifts were 0.32 V off, where 0.25 was allowed and predicting no change gives 0.44. That supports a large change's direction, and not its size. The other quantities are unchecked. No measured shift was compared for Te. No measured shift was compared for Zr.", "limits": "There is no silicon channel, gate metal or fixed charge, and the layer was put at the interface by hand. The potentials have no explicit long-range electrostatics. PET-MAD's energies favour large dipoles more than r²SCAN's do, so it probably exaggerates differences between layers. The slab's free faces can set its gap. The melt's height is fixed by an assumed volume for each oxide, which the added thickness mostly repeats.", "note": "This is one small glass. Its step scatters from glass to glass by 0.6 to 1.2 V, depending on the layer, so only the mean of many is a prediction. A state's shares are as the DFT code divides it among the atoms, and another division would give other shares.", "zero_of_the_shifts": "The blank only adds HfO₂ to HfO₂, which should shift nothing, yet its vacuum step lies 0.26 ± 0.05 V from that of the stack with no layer, for an unknown cause. So the zero of these shifts is unsure by about that much, and those from the blank were mostly more negative than the measured ones.", "threshold_shift_of_all_cells_V": {"mean": -0.697, "standard_error": 0.067, "cells": 126, "mean_from_the_stack_with_no_layer": -0.439}, "r2SCAN": {"vacuum_step_hafnia_less_silica_eV": 0.877, "slab_gap_eV": 3.493, "highest_filled_state_shares": {"Si": 0.0, "O": 0.96, "Hf": 0.04, "Te": 0.0, "Zr": 0.0}, "lowest_empty_state_shares": {"Si": 0.01, "O": 0.46, "Hf": 0.1, "Te": 0.33, "Zr": 0.11}, "threshold_shift_V": -1.273, "largest_force_left_eV_per_angstrom": 0.098, "dopants": {"Te": {"effective_coordination_number": 3.08, "oxygen_bond_angstrom": 1.907, "share_of_its_oxygens_on_Si": 0.33, "share_of_its_oxygens_on_Hf": 0.5}, "Zr": {"effective_coordination_number": 5.62, "oxygen_bond_angstrom": 2.11, "share_of_its_oxygens_on_Si": 0.0, "share_of_its_oxygens_on_Hf": 0.83}}, "Si_O_Si_bridges": 43, "oxygens_on_one_Si": 10, "O_O_bonds": 0}, "structure_from_the_learned_potentials": {"cell_angstrom": [10.5, 10.5, 31.0], "elements": "Si O O Si Si Si Si O O Si Si O Si O O O O O O Si O O Si O O O O Si O Si O Si O O O O O O Si O O O Si O Si O Si Si O Si O Si Si O O Si O O O O O O O Si O Si O O O O O O O O O O Hf O O O O O O Hf Hf O Hf Hf Hf Hf O Hf O O Hf Hf Hf O O O O O O Hf Hf O O O O O O O Hf O O Hf O O O O O Hf O Hf O O O O O O O Hf O Hf O Hf Hf O O O Hf O Hf Hf Te O O Zr Zr O O Te O Te O Te O Te O O O O O O O O O Te", "tags": "111001111100101010001101100110101000101010111000011100101001101101110101111211211211111112111211211121221121112122111221211122121221121121112211111111111111111111111111", "positions_angstrom": [[1.783, 0.607, 14.325], [4.779, 5.109, 10.555], [4.788, 7.815, 11.419], [3.596, 3.694, 6.734], [5.059, 10.08, 8.554], [8.942, 4.461, 11.867], [1.892, 5.504, 13.123], [8.988, 0.114, 12.275], [0.9, 4.7, 14.161], [1.418, 8.554, 12.732], [6.963, 6.134, 8.321], [6.933, 4.547, 8.612], [9.474, 9.532, 11.131], [4.485, 0.013, 5.343], [6.745, 5.888, 15.276], [4.47, 0.942, 7.857], [2.383, 1.314, 12.955], [0.477, 1.61, 8.001], [4.698, 9.013, 7.406], [1.615, 8.083, 7.192], [7.649, 0.8, 16.772], [10.404, 5.843, 9.447], [4.222, 6.594, 6.686], [10.254, 3.802, 11.228], [7.769, 3.815, 10.955], [10.227, 4.294, 7.343], [6.672, 10.283, 8.72], [4.091, 9.289, 11.321], [4.648, 2.492, 13.396], [5.058, 1.201, 6.34], [8.752, 4.134, 13.43], [3.952, 9.093, 5.942], [9.917, 10.358, 9.82], [4.401, 7.62, 5.406], [2.312, 8.982, 5.983], [0.42, 6.954, 7.12], [1.69, 7.092, 13.368], [8.428, 6.353, 7.618], [4.448, 3.588, 9.882], [5.656, 6.439, 7.429], [8.262, 8.443, 10.961], [4.059, 3.789, 8.281], [3.813, 1.655, 12.257], [3.574, 2.639, 10.938], [7.221, 3.263, 9.526], [4.502, 2.638, 5.89], [7.608, 0.792, 7.821], [0.862, 3.185, 7.818], [8.03, 2.126, 8.693], [8.113, 7.28, 12.114], [0.135, 8.599, 11.765], [0.732, 4.747, 10.353], [9.959, 5.845, 7.859], [2.048, 3.235, 6.717], [8.236, 8.085, 13.525], [10.395, 0.1, 8.254], [6.584, 6.91, 9.679], [1.39, 3.783, 9.244], [3.802, 5.15, 6.085], [4.169, 9.7, 9.789], [2.597, 9.021, 11.757], [8.996, 0.065, 7.392], [10.404, 6.094, 16.2], [5.609, 6.489, 10.913], [0.916, 9.347, 7.993], [0.801, 4.779, 15.836], [5.78, 2.656, 9.886], [6.698, 6.398, 12.136], [6.688, 1.162, 6.505], [1.729, 5.332, 11.496], [2.917, 7.122, 7.601], [9.162, 6.075, 11.843], [4.098, 8.745, 17.507], [1.158, 0.854, 21.302], [9.164, 7.592, 21.797], [6.8, 0.303, 25.657], [8.747, 6.781, 19.61], [3.661, 5.239, 20.86], [8.73, 6.08, 24.017], [1.467, 3.714, 21.042], [3.593, 10.362, 21.463], [9.994, 4.039, 23.275], [4.091, 7.082, 15.304], [3.29, 6.725, 17.149], [10.472, 3.59, 18.853], [5.032, 7.889, 19.894], [3.164, 8.548, 20.558], [5.4, 6.254, 21.124], [0.181, 2.475, 22.227], [5.328, 5.88, 24.526], [9.411, 2.88, 20.662], [5.717, 2.32, 22.565], [8.663, 4.572, 18.609], [3.641, 9.471, 24.485], [7.199, 10.075, 20.78], [10.34, 6.021, 22.725], [7.667, 7.658, 23.31], [3.939, 2.425, 21.472], [6.157, 4.007, 21.392], [2.405, 5.067, 16.178], [6.713, 4.881, 25.5], [1.736, 8.137, 16.657], [0.433, 7.58, 23.781], [5.56, 9.922, 24.466], [1.745, 5.823, 20.26], [6.625, 8.493, 21.831], [7.474, 2.746, 23.567], [6.364, 6.102, 22.843], [6.826, 1.629, 20.793], [3.898, 7.579, 22.263], [2.052, 2.543, 23.401], [10.19, 5.626, 20.65], [2.805, 0.614, 23.229], [6.126, 7.95, 24.637], [2.904, 0.411, 15.495], [7.471, 3.427, 20.095], [1.303, 1.994, 18.989], [6.446, 0.335, 22.849], [4.686, 4.166, 23.503], [6.397, 3.002, 18.369], [3.574, 6.611, 25.028], [2.987, 4.07, 22.506], [3.752, 1.037, 18.298], [0.067, 0.402, 19.333], [8.609, 9.337, 23.928], [9.953, 0.871, 23.372], [9.254, 10.218, 20.842], [8.965, 2.467, 25.606], [6.173, 10.369, 18.842], [1.901, 5.706, 22.994], [4.521, 1.357, 24.053], [9.618, 1.392, 16.253], [10.303, 7.66, 18.574], [8.243, 0.995, 24.487], [1.349, 4.961, 18.559], [10.246, 9.353, 22.658], [8.367, 4.122, 24.702], [9.439, 1.765, 18.304], [1.445, 7.77, 21.286], [7.788, 6.861, 17.655], [2.524, 7.738, 23.784], [1.519, 9.67, 23.533], [6.126, 8.178, 18.152], [2.643, 10.064, 17.303], [10.324, 7.962, 16.717], [1.992, 9.916, 19.323], [4.585, 0.186, 12.056], [2.912, 1.38, 20.081], [6.936, 5.108, 17.255], [1.285, 9.602, 13.932], [9.278, 10.054, 15.146], [5.829, 7.467, 14.73], [8.236, 1.723, 14.375], [3.577, 3.485, 14.815], [5.214, 6.232, 17.685], [5.994, 1.258, 17.498], [6.406, 8.629, 16.112], [7.972, 10.168, 13.866], [5.107, 3.802, 15.789], [3.402, 4.928, 13.492], [7.92, 3.671, 16.038], [2.725, 7.117, 19.075], [0.341, 10.357, 17.309], [0.611, 1.508, 14.904], [7.712, 8.549, 19.443], [0.148, 3.491, 16.611], [6.975, 5.782, 19.924], [7.247, 3.382, 14.324]]}, "structure_after_r2SCAN": {"cell_angstrom": [10.5, 10.5, 31.0], "elements": "Si O O Si Si Si Si O O Si Si O Si O O O O O O Si O O Si O O O O Si O Si O Si O O O O O O Si O O O Si O Si O Si Si O Si O Si Si O O Si O O O O O O O Si O Si O O O O O O O O O O Hf O O O O O O Hf Hf O Hf Hf Hf Hf O Hf O O Hf Hf Hf O O O O O O Hf Hf O O O O O O O Hf O O Hf O O O O O Hf O Hf O O O O O O O Hf O Hf O Hf Hf O O O Hf O Hf Hf Te O O Zr Zr O O Te O Te O Te O Te O O O O O O O O O Te", "tags": "111001111100101010001101100110101000101010111000011100101001101101110101111211211211111112111211211121221121112122111221211122121221121121112211111111111111111111111111", "positions_angstrom": [[1.51, 0.72, 14.162], [4.752, 5.13, 10.528], [4.754, 7.844, 11.377], [3.596, 3.694, 6.734], [5.059, 10.08, 8.554], [8.944, 4.491, 11.865], [1.809, 5.57, 13.066], [8.886, 0.128, 12.193], [0.776, 4.741, 14.031], [1.315, 8.594, 12.66], [6.963, 6.134, 8.321], [6.933, 4.547, 8.612], [9.396, 9.541, 11.08], [4.485, 0.013, 5.343], [6.514, 6.006, 15.116], [4.47, 0.942, 7.857], [2.193, 1.372, 12.799], [0.477, 1.61, 8.001], [4.698, 9.013, 7.406], [1.615, 8.083, 7.192], [7.409, 0.978, 16.586], [10.383, 5.84, 9.438], [4.222, 6.594, 6.686], [10.275, 3.837, 11.259], [7.801, 3.814, 10.934], [10.227, 4.294, 7.343], [6.672, 10.283, 8.72], [4.031, 9.311, 11.307], [4.463, 2.496, 13.409], [5.058, 1.201, 6.34], [8.672, 4.186, 13.415], [3.952, 9.093, 5.942], [9.885, 10.383, 9.796], [4.401, 7.62, 5.406], [2.312, 8.982, 5.983], [0.42, 6.954, 7.12], [1.569, 7.147, 13.325], [8.428, 6.353, 7.618], [4.438, 3.602, 9.882], [5.656, 6.439, 7.429], [8.194, 8.444, 10.896], [4.059, 3.789, 8.281], [3.68, 1.678, 12.232], [3.534, 2.666, 10.902], [7.221, 3.265, 9.528], [4.502, 2.638, 5.89], [7.608, 0.792, 7.821], [0.862, 3.185, 7.818], [8.03, 2.126, 8.693], [8.064, 7.302, 12.078], [0.072, 8.594, 11.643], [0.729, 4.761, 10.342], [9.959, 5.845, 7.859], [2.048, 3.235, 6.717], [8.155, 8.143, 13.459], [10.395, 0.1, 8.254], [6.557, 6.925, 9.657], [1.39, 3.783, 9.244], [3.802, 5.15, 6.085], [4.146, 9.722, 9.775], [2.539, 9.016, 11.719], [8.996, 0.065, 7.392], [10.179, 6.143, 15.988], [5.574, 6.513, 10.887], [0.916, 9.347, 7.993], [0.611, 4.829, 15.708], [5.777, 2.675, 9.904], [6.659, 6.401, 12.099], [6.688, 1.162, 6.505], [1.726, 5.416, 11.429], [2.917, 7.122, 7.601], [9.129, 6.107, 11.812], [3.839, 8.871, 17.326], [0.878, 1.002, 21.117], [8.871, 7.718, 21.601], [6.491, 0.445, 25.462], [8.466, 6.931, 19.46], [3.346, 5.351, 20.662], [8.421, 6.221, 23.822], [1.147, 3.858, 20.841], [3.309, 10.482, 21.277], [9.685, 4.181, 23.081], [3.88, 7.207, 15.138], [3.063, 6.857, 16.992], [10.2, 3.728, 18.762], [4.778, 7.981, 19.704], [2.922, 8.67, 20.377], [5.106, 6.317, 20.94], [-0.12, 2.609, 22.071], [5.018, 6.021, 24.332], [9.101, 3.022, 20.518], [5.408, 2.464, 22.381], [8.379, 4.658, 18.406], [3.331, 9.613, 24.29], [6.919, 10.225, 20.605], [10.031, 6.154, 22.547], [7.357, 7.799, 23.116], [3.615, 2.543, 21.31], [5.811, 4.145, 21.169], [2.211, 5.142, 16.059], [6.403, 5.023, 25.306], [1.467, 8.231, 16.465], [0.123, 7.722, 23.586], [5.251, 10.064, 24.272], [1.453, 5.974, 20.065], [6.336, 8.66, 21.649], [7.165, 2.888, 23.372], [6.068, 6.236, 22.649], [6.539, 1.776, 20.611], [3.616, 7.681, 22.066], [1.743, 2.684, 23.207], [9.902, 5.745, 20.456], [2.495, 0.756, 23.035], [5.816, 8.092, 24.442], [2.615, 0.576, 15.35], [7.178, 3.563, 19.916], [1.03, 2.136, 18.831], [6.136, 0.477, 22.655], [4.377, 4.308, 23.309], [6.126, 3.124, 18.181], [3.264, 6.753, 24.834], [2.674, 4.212, 22.321], [3.477, 1.161, 18.104], [-0.192, 0.534, 19.179], [8.299, 9.479, 23.733], [9.643, 1.013, 23.177], [8.974, 10.349, 20.674], [8.655, 2.608, 25.412], [5.926, 10.52, 18.632], [1.591, 5.847, 22.8], [4.211, 1.499, 23.858], [9.399, 1.523, 16.135], [10.038, 7.736, 18.37], [7.933, 1.137, 24.293], [1.036, 5.118, 18.361], [9.939, 9.494, 22.485], [8.057, 4.264, 24.507], [9.161, 1.886, 18.182], [1.178, 7.913, 21.077], [7.523, 6.972, 17.489], [2.214, 7.88, 23.59], [1.209, 9.811, 23.338], [5.872, 8.296, 17.986], [2.368, 10.186, 17.138], [10.072, 7.985, 16.518], [1.732, 10.047, 19.145], [4.476, 0.217, 12.053], [2.639, 1.508, 19.892], [6.688, 5.198, 17.074], [1.078, 9.685, 13.797], [9.034, 10.176, 15.041], [5.609, 7.577, 14.577], [7.897, 1.791, 14.111], [3.4, 3.554, 14.782], [4.969, 6.339, 17.509], [5.747, 1.4, 17.295], [6.162, 8.749, 15.936], [7.782, 10.228, 13.729], [4.937, 3.896, 15.71], [3.303, 4.978, 13.45], [7.689, 3.734, 15.865], [2.47, 7.246, 18.886], [0.123, 10.553, 17.136], [0.297, 1.614, 14.648], [7.441, 8.691, 19.27], [-0.056, 3.545, 16.458], [6.742, 5.903, 19.769], [7.057, 3.503, 14.142]]}, "run_times": ["melt and quench of 2 cells with the learned potential PET-MAD, 64 runs (168 atoms): 2,189 to 7,628 s each on 4 vCPUs (AMD EPYC, Intel Xeon).", "r²SCAN relaxation, 128 runs (168 atoms): 124 to 956 s each on 16 vCPUs (AMD EPYC, Intel Xeon).", "HSE06 single point, 3 runs (168 atoms): 392 to 545 s each on 16 vCPUs (AMD EPYC)."]}